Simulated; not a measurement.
{"formula": "FeIr2", "space_group": "Cmcm", "property": "band gap", "method": {"name": "HSE06, without phonons or spin–orbit coupling", "program": "dft", "known_error": "In our tests HSE06 gave no result for about one crystal in 500."}, "notes": ["The remaining notes are on the crystal's structure and ground state.", "r²SCAN puts the magnetic metals Cr, Fe and Co too low in energy beside many of their compounds, so one that has been made can seem unstable, most of all where that element is among its competing phases.", "r²SCAN can give a metal moments that are too large, or that the real one lacks, and can choose the wrong order."], "caution": "The crystal's structure or ground state is in some doubt; see the notes after the results.", "structure": {"cell": {"a": 3.709, "b": 11.455, "c": 3.842}, "sites": [["Fe", "4c", 0, 0.0854, 0.25], ["Ir", "4c", 0, 0.4184, 0.25], ["Ir", "4c", 0, 0.7492, 0.25]], "relaxed_in": "r²SCAN", "starting_structure": "a calculated one from the Alexandria database"}, "values": {"band_gap_eV": null}, "ground_state": {"method": "r²SCAN", "program": "dft", "energy_above_hull_meV_per_atom": 52, "band_gap_eV": 0.0, "band_gap_with_spin_orbit_eV": 0.0, "magnetic_order": "antiferromagnetic"}, "notes_on_the_results": {"notes": ["HSE06 gave no result. The run of HSE06 didn't finish.", "The remaining notes are on the crystal's structure and ground state.", "In its magnetic order, a distortion shifts atoms by up to 0.01 Å, which is averaged out in the structure that is given."]}, "run_times": {"this_property": ["HSE06 single point with band energies, unfinished, 2 runs (12 atoms, 96 k-points, bands at 13 k-points, spin-polarised): 5.0 h each on 16 vCPUs (AMD EPYC).", "HSE06 single point (12 atoms, 96 k-points, spin-polarised): 3.7 h on 16 vCPUs (AMD EPYC).", "Together these used 219 vCPU-hours."]}}